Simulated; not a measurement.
{"material": "amorphous SiO₂/largely crystalline HfO₂ with an oxide layer of 50% La and 50% Mo", "family": "dipole layers between amorphous silica and largely crystalline hafnia", "design": {"dopant": "La", "codopant": "Mo", "share": 50}, "added_cations_1e14_per_cm2": {"La": 3.63, "Mo": 3.63}, "method": "Learned potentials made this structure. NEP89 quenched the two films, and PET-MAD relaxed them, and then, with every mass set to 25 u, melted the middle of the stack at 5000 K, held it at 3200 K for 4.5 ps, cooled it to 1400 K in 9 ps and then to 100 K, and relaxed it. r²SCAN at 500 eV (PAW, Γ point, dipole correction) then relaxed it for up to 12 steps, towards 0.12 eV/Å. Atoms tagged 0 stayed where the potentials put them, and those tagged 2 moved as one body. The undoped stacks' and crystalline oxides' values were calculated beforehand in the DFT code, with the same PAW files. A threshold shift is the vacuum step of a blank, which is the same stack with a layer of HfO₂, less this stack's.", "check_against_measurements": "This method missed its check: for six elements, differences between mean shifts were 0.32 V off, where 0.25 was allowed and predicting no change gives 0.44. That supports a large change's direction, and not its size. The other quantities are unchecked. No measured shift was compared for Mo.", "limits": "There is no silicon channel, gate metal or fixed charge, and the layer was put at the interface by hand. The potentials have no explicit long-range electrostatics. PET-MAD's energies favour large dipoles more than r²SCAN's do, so it probably exaggerates differences between layers. The slab's free faces can set its gap. The melt's height is fixed by an assumed volume for each oxide, which the added thickness mostly repeats.", "note": "This is one small glass. Its step scatters from glass to glass by 0.6 to 1.2 V, depending on the layer, so only the mean of many is a prediction. A state's shares are as the DFT code divides it among the atoms, and another division would give other shares.", "zero_of_the_shifts": "The blank only adds HfO₂ to HfO₂, which should shift nothing, yet its vacuum step lies 0.26 ± 0.05 V from that of the stack with no layer, for an unknown cause. So the zero of these shifts is unsure by about that much, and those from the blank were mostly more negative than the measured ones.", "threshold_shift_of_all_cells_V": {"mean": -0.446, "standard_error": 0.066, "cells": 127, "mean_from_the_stack_with_no_layer": -0.179}, "r2SCAN": {"vacuum_step_hafnia_less_silica_eV": -0.399, "slab_gap_eV": 1.466, "highest_filled_state_shares": {"O": 0.95, "Si": 0.0, "Hf": 0.04, "Mo": 0.0, "La": 0.0}, "lowest_empty_state_shares": {"O": 0.36, "Si": 0.03, "Hf": 0.0, "Mo": 0.61, "La": 0.0}, "threshold_shift_V": -1.145, "largest_force_left_eV_per_angstrom": 0.109, "dopants": {"La": {"effective_coordination_number": 5.8, "oxygen_bond_angstrom": 2.447, "share_of_its_oxygens_on_Si": 0.48, "share_of_its_oxygens_on_Hf": 0.48}, "Mo": {"effective_coordination_number": 4.14, "oxygen_bond_angstrom": 1.801, "share_of_its_oxygens_on_Si": 0.33, "share_of_its_oxygens_on_Hf": 0.33}}, "Si_O_Si_bridges": 41, "oxygens_on_one_Si": 14, "O_O_bonds": 0}, "structure_from_the_learned_potentials": {"cell_angstrom": [10.5, 10.5, 30.0], "elements": "O Si Si Si O O O Si O O O O O O O Si O O Si Si O O Si O O Si O O Si O Si O Si O Si O O O Si O O O O O Si Si O O O Si O O O O Si O O Si O O O O O Si O Si O Si Si Si O O O O O Hf O Hf O O Hf Hf Hf Hf Hf O O O Hf O O O O Hf O Hf O O O O O O O O O O O O O Hf O Hf Hf O Hf Hf O O O O Hf Hf O O O Hf O O Hf O Hf Hf Hf O O O Hf O O O O Hf O O O Mo O O La O La O O O O O La O Mo O Mo O O O O O Mo La O O", "tags": "11101010011010101100010010001110100001111110111101101010100001010011101011112111111121212122222122121222122212212221111121112221112222112212212111111111111111111111111111", "positions_angstrom": [[10.307, 4.299, 15.344], [7.028, 10.057, 10.147], [1.253, 5.983, 12.323], [6.634, 8.382, 7.432], [3.35, 0.022, 13.072], [3.826, 2.789, 8.747], [7.178, 3.331, 15.179], [9.465, 2.589, 8.2], [0.504, 2.255, 7.736], [5.416, 9.062, 16.659], [0.527, 6.067, 10.858], [0.215, 10.23, 7.693], [6.859, 1.172, 10.076], [9.564, 5.928, 6.012], [4.602, 4.835, 13.058], [0.152, 10.073, 6.058], [0.674, 2.22, 12.119], [6.928, 3.564, 11.05], [8.408, 1.641, 5.763], [4.251, 2.934, 7.207], [5.741, 6.997, 7.434], [5.041, 7.523, 12.698], [5.97, 5.375, 7.355], [7.142, 5.053, 6.291], [2.675, 6.799, 12.187], [5.689, 0.572, 6.025], [8.088, 7.968, 6.889], [10.138, 7.206, 8.323], [0.538, 2.296, 10.51], [1.618, 4.496, 12.779], [7.101, 4.946, 10.233], [8.391, 1.663, 7.398], [3.105, 3.471, 10.077], [6.766, 9.087, 8.874], [2.854, 0.858, 6.071], [1.548, 0.157, 5.399], [4.211, 0.313, 5.355], [1.182, 0.909, 9.917], [9.803, 6.619, 9.884], [10.437, 8.954, 15.706], [3.736, 4.97, 10.378], [0.527, 6.603, 13.7], [1.479, 3.512, 9.889], [4.683, 4.481, 6.908], [4.84, 7.592, 16.12], [6.15, 8.677, 12.527], [5.24, 1.433, 11.91], [9.55, 2.462, 9.841], [3.076, 2.492, 6.146], [6.69, 2.02, 11.493], [8.607, 5.506, 10.024], [6.43, 4.784, 8.791], [9.28, 7.846, 10.733], [9.149, 4.119, 7.803], [9.069, 8.919, 11.904], [2.651, 0.53, 7.681], [5.917, 9.343, 11.101], [9.586, 7.378, 6.789], [9.504, 0.503, 5.364], [8.792, 3.213, 5.364], [6.974, 1.133, 5.174], [3.164, 2.76, 11.554], [6.045, 9.573, 6.519], [4.801, 0.62, 13.241], [5.433, 1.809, 7.062], [8.686, 4.574, 6.309], [10.291, 9.268, 12.825], [6.965, 1.894, 14.517], [2.034, 2.931, 12.74], [1.196, 0.878, 8.315], [7.487, 1.83, 12.923], [10.424, 8.464, 5.892], [10.214, 2.763, 19.134], [8.327, 2.771, 21.093], [1.36, 2.76, 21.156], [8.326, 6.702, 19.627], [10.134, 1.35, 23.01], [3.098, 4.338, 20.736], [6.391, 2.878, 18.936], [8.507, 10.45, 20.44], [3.57, 9.763, 17.259], [10.032, 4.061, 20.683], [10.112, 9.363, 20.803], [6.58, 9.472, 20.635], [6.634, 5.129, 24.399], [3.05, 5.875, 19.262], [4.886, 9.081, 24.763], [4.959, 5.264, 20.801], [4.886, 7.713, 23.293], [9.985, 8.135, 19.101], [3.13, 3.878, 22.813], [6.634, 6.596, 23.004], [10.138, 3.878, 22.816], [10.134, 5.127, 24.402], [3.132, 1.349, 23.008], [4.841, 1.569, 19.445], [4.881, 3.831, 24.764], [1.387, 9.077, 24.765], [5.274, 1.602, 14.472], [10.133, 6.597, 23.009], [4.79, 0.085, 20.963], [1.386, 3.83, 24.776], [1.383, 1.02, 24.826], [8.384, 1.024, 24.824], [4.847, 8.007, 21.17], [8.381, 6.275, 24.823], [6.641, 3.876, 22.816], [4.885, 1.022, 24.818], [7.675, 0.753, 15.414], [4.885, 2.463, 23.292], [6.642, 9.126, 22.81], [1.458, 1.76, 19.356], [1.384, 7.712, 23.29], [1.383, 6.274, 24.823], [8.385, 7.714, 23.291], [1.212, 6.668, 19.266], [4.982, 2.733, 21.161], [1.255, 5.272, 20.84], [0.226, 0.49, 17.945], [1.445, 7.979, 20.948], [10.134, 10.374, 24.396], [3.167, 9.403, 20.633], [3.068, 0.347, 19.036], [6.703, 7.987, 19.297], [3.136, 6.598, 23.008], [6.637, 10.377, 24.395], [10.136, 9.126, 22.809], [4.197, 3.641, 16.126], [6.654, 4.024, 20.639], [8.445, 7.986, 21.216], [1.384, 2.465, 23.299], [8.386, 2.467, 23.297], [3.133, 10.374, 24.395], [8.389, 3.832, 24.774], [1.185, 0.09, 20.607], [8.314, 5.289, 21.025], [3.133, 5.126, 24.4], [6.638, 1.348, 23.005], [9.979, 5.577, 19.123], [4.886, 6.274, 24.826], [8.388, 9.08, 24.766], [4.969, 6.774, 19.385], [3.134, 9.126, 22.808], [6.8, 5.492, 18.932], [7.739, 8.354, 12.83], [3.221, 2.195, 16.018], [4.4, 1.24, 17.18], [6.013, 7.017, 15.173], [1.867, 9.153, 14.005], [8.627, 9.446, 17.543], [7.593, 8.996, 15.444], [8.717, 6.504, 15.856], [6.145, 6.02, 11.028], [0.855, 6.327, 16.88], [1.565, 8.6, 17.965], [1.919, 2.486, 17.112], [6.421, 4.923, 16.468], [3.347, 8.076, 15.709], [4.436, 5.966, 11.852], [6.331, 0.233, 19.041], [10.376, 5.972, 15.463], [3.841, 8.478, 18.958], [2.48, 2.456, 14.212], [2.526, 0.184, 15.814], [4.82, 6.493, 17.327], [8.433, 10.085, 10.968], [10.451, 9.311, 17.439], [8.262, 1.37, 18.552], [5.814, 9.818, 13.631], [3.161, 2.932, 19.321]]}, "structure_after_r2SCAN": {"cell_angstrom": [10.5, 10.5, 30.0], "elements": "O Si Si Si O O O Si O O O O O O O Si O O Si Si O O Si O O Si O O Si O Si O Si O Si O O O Si O O O O O Si Si O O O Si O O O O Si O O Si O O O O O Si O Si O Si Si Si O O O O O Hf O Hf O O Hf Hf Hf Hf Hf O O O Hf O O O O Hf O Hf O O O O O O O O O O O O O Hf O Hf Hf O Hf Hf O O O O Hf Hf O O O Hf O O Hf O Hf Hf Hf O O O Hf O O O O Hf O O O Mo O O La O La O O O O O La O Mo O Mo O O O O O Mo La O O", "tags": "11101010011010101100010010001110100001111110111101101010100001010011101011112111111121212122222122121222122212212221111121112221112222112212212111111111111111111111111111", "positions_angstrom": [[10.279, 4.548, 15.201], [6.983, 10.205, 10.036], [1.239, 6.157, 12.229], [6.634, 8.382, 7.432], [3.32, 0.289, 12.903], [3.826, 2.789, 8.747], [7.164, 3.616, 14.953], [9.465, 2.589, 8.2], [0.504, 2.255, 7.736], [5.365, 9.368, 16.395], [0.524, 6.148, 10.771], [0.215, 10.23, 7.693], [6.861, 1.329, 9.953], [9.564, 5.928, 6.012], [4.532, 4.985, 12.888], [0.152, 10.073, 6.058], [0.655, 2.365, 12.061], [6.98, 3.71, 11.066], [8.408, 1.641, 5.763], [4.251, 2.934, 7.207], [5.741, 6.997, 7.434], [4.977, 7.708, 12.522], [5.97, 5.375, 7.355], [7.142, 5.053, 6.291], [2.65, 6.956, 12.015], [5.689, 0.572, 6.025], [8.088, 7.968, 6.889], [10.138, 7.206, 8.323], [0.543, 2.366, 10.457], [1.581, 4.677, 12.699], [7.09, 5.064, 10.216], [8.391, 1.663, 7.398], [3.09, 3.585, 9.999], [6.766, 9.087, 8.874], [2.854, 0.858, 6.071], [1.548, 0.157, 5.399], [4.211, 0.313, 5.355], [1.188, 0.954, 9.914], [9.782, 6.694, 9.864], [10.337, 9.235, 15.45], [3.7, 5.105, 10.221], [0.485, 6.834, 13.542], [1.463, 3.577, 9.798], [4.683, 4.481, 6.908], [4.797, 7.912, 15.838], [6.069, 8.877, 12.416], [5.235, 1.648, 11.765], [9.539, 2.482, 9.829], [3.076, 2.492, 6.146], [6.718, 2.152, 11.398], [8.588, 5.598, 9.989], [6.43, 4.784, 8.791], [9.272, 7.929, 10.702], [9.149, 4.119, 7.803], [9.006, 9.072, 11.783], [2.651, 0.53, 7.681], [5.843, 9.589, 11.009], [9.586, 7.378, 6.789], [9.504, 0.503, 5.364], [8.792, 3.213, 5.364], [6.974, 1.133, 5.174], [3.148, 2.928, 11.486], [6.045, 9.573, 6.519], [4.776, 0.851, 13.097], [5.433, 1.809, 7.062], [8.686, 4.574, 6.309], [10.196, 9.511, 12.696], [6.933, 2.14, 14.399], [1.999, 3.126, 12.631], [1.196, 0.878, 8.315], [7.496, 1.9, 12.83], [10.424, 8.464, 5.892], [10.11, 3.13, 18.79], [8.236, 3.185, 20.766], [1.266, 3.165, 20.808], [8.252, 7.09, 19.318], [10.045, 1.773, 22.67], [3.02, 4.723, 20.406], [6.309, 3.269, 18.555], [8.438, 10.857, 20.057], [3.521, 10.085, 16.998], [9.942, 4.438, 20.339], [10.026, 9.779, 20.472], [6.526, 9.87, 20.296], [6.545, 5.552, 24.059], [2.979, 6.252, 18.962], [4.796, 9.504, 24.423], [4.887, 5.652, 20.493], [4.796, 8.136, 22.953], [9.942, 8.501, 18.796], [3.04, 4.302, 22.473], [6.544, 7.02, 22.664], [10.048, 4.302, 22.476], [10.044, 5.551, 24.062], [3.042, 1.773, 22.668], [4.768, 1.949, 19.142], [4.792, 4.255, 24.423], [1.297, 9.501, 24.425], [5.253, 1.855, 14.308], [10.044, 7.021, 22.668], [4.717, 0.478, 20.646], [1.296, 4.254, 24.435], [1.294, 1.444, 24.485], [8.294, 1.447, 24.484], [4.763, 8.406, 20.842], [8.291, 6.699, 24.482], [6.552, 4.3, 22.476], [4.796, 1.445, 24.477], [7.604, 1.071, 15.409], [4.795, 2.886, 22.952], [6.552, 9.549, 22.47], [1.367, 2.146, 19.017], [1.294, 8.136, 22.95], [1.293, 6.698, 24.482], [8.295, 8.138, 22.951], [1.145, 7.037, 18.989], [4.921, 3.134, 20.825], [1.17, 5.662, 20.529], [0.138, 0.869, 17.604], [1.364, 8.385, 20.645], [10.044, 10.798, 24.056], [3.083, 9.802, 20.323], [2.991, 0.723, 18.728], [6.622, 8.364, 18.982], [3.046, 7.022, 22.668], [6.547, 10.801, 24.055], [10.047, 9.55, 22.469], [4.131, 3.99, 15.866], [6.586, 4.413, 20.303], [8.359, 8.409, 20.875], [1.294, 2.889, 22.959], [8.296, 2.89, 22.957], [3.044, 10.797, 24.054], [8.3, 4.256, 24.434], [1.099, 0.487, 20.275], [8.23, 5.702, 20.716], [3.043, 5.55, 24.06], [6.548, 1.772, 22.665], [9.894, 5.951, 18.809], [4.796, 6.698, 24.485], [8.298, 9.504, 24.426], [4.894, 7.151, 19.097], [3.044, 9.549, 22.468], [6.734, 5.868, 18.629], [7.661, 8.542, 12.682], [3.189, 2.519, 15.829], [4.375, 1.555, 16.91], [5.996, 7.323, 14.93], [1.779, 9.47, 13.833], [8.564, 9.768, 17.303], [7.578, 9.256, 15.256], [8.685, 6.766, 15.705], [6.118, 6.177, 10.91], [0.87, 6.608, 16.668], [1.508, 8.963, 17.677], [1.851, 2.832, 16.872], [6.316, 5.201, 16.256], [3.307, 8.384, 15.414], [4.388, 6.132, 11.695], [6.243, 0.608, 18.708], [10.338, 6.224, 15.306], [3.749, 8.837, 18.664], [2.454, 2.671, 14.076], [2.432, 0.493, 15.606], [4.742, 6.823, 17.046], [8.414, 10.201, 10.786], [10.395, 9.669, 17.171], [8.149, 1.73, 18.068], [5.754, 10.032, 13.51], [3.094, 3.306, 19.01]]}, "run_times": ["melt and quench of 2 cells with the learned potential PET-MAD, 64 runs (170 atoms): 2,538 to 6,444 s each on 4 vCPUs (AMD EPYC, Intel Xeon).", "r²SCAN relaxation, 128 runs (170 atoms): 143 to 1,009 s each on 16 vCPUs (AMD EPYC, Intel Xeon).", "HSE06 single point, 4 runs (170 atoms): 505 to 1,265 s each on 16 vCPUs (AMD EPYC, Intel Xeon)."]}